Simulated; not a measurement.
{"stack_from_the_bottom_up": "ZrN(001) | Mo(110)", "subject": "The electrical resistance and the adhesion of a clean, sharp join of two conductors, as at the floor of a via in a chip's wiring.", "series": ["Sharp joins with ZrN(001) (what changes is the other conductor, and with it the match of the lattices)", "Sharp joins with Mo(110) (what changes is the other conductor, and with it the match of the lattices)"], "method": {"structure": "Plane-wave PAW r²SCAN in our DFT code, at 0 K, with a smooth cutoff centred on 510 eV and no spin–orbit coupling. The slab has 70 atoms and 42 Å², with vacuum beyond it and a dipole correction. Its crystals share one plane lattice, at which each bulk was relaxed along the normal. Each lead's outer planes keep that bulk's spacing, and the upper ones move as one block. The rest was relaxed with 20 k-points in the plane and 0.2 eV of Gaussian smearing, without spin.", "search": "The learned potentials PET-MAD-XS and PET-MAD proposed forms, in 360 relaxations and short anneals. Those varied each crystal's translation and twin, and the number of each lead's atoms at its face (by whole formula units), which come from or go to its bulk. 2 of 2 independent searches ended within 0.01 J/m² of PET-MAD's lowest. r²SCAN relaxed 3 forms, and the lowest that kept both leads' crystals whole is given. The faces, their terminations and orientation, and the repeat were chosen, and not searched. The interfaces were kept sharp, so mixing and reaction weren't tried.", "resistance": "Landauer transmission at zero bias between two semi-infinite perfect crystals, from plane-wave PAW DFT in our DFT code, in r²SCAN, PBEsol and LAK (the meta-GGA of Lebeda, Aschebrock and Kümmel), all on one structure. The junction's potential comes from a slab of 140 atoms, with about 15 Å or more of each crystal, k-points that span 38 Å or more, a Gaussian smearing of 0.1 eV and no search for lower electronic states. Each crystal's potential comes from a bulk run of its own. The plane waves fade out smoothly around 510 eV in r²SCAN, 480 eV in PBEsol and 570 eV in LAK. The conductance per area, G, is averaged over the electrons' energies at 300 K, with the atoms at rest, and is summed over 102 inequivalent k-points in r²SCAN, on a fixed mesh of 20×10. With G₁ and G₂ the perfect crystals' ballistic conductances, the specific resistance is 1/G − (1/G₁ + 1/G₂)/2, a formula that takes the arriving electrons' directions to be randomised. 1 fΩ m² is 10⁻¹⁵ Ω m².", "adhesion": "The work of adhesion parts two materials. A bare lead is left with a perfect, pure face, for which any atoms come from or go to its bulk. Each half keeps the stack's plane lattice, and was shaken and relaxed by r²SCAN, with no search for reconstructions. The energies are single points with 44 k-points and 0.15 eV of smearing, extrapolated to none, each with a search for lower electronic states, which tries other magnetic orders in r²SCAN only. PBEsol and RPBE use r²SCAN's structures, scaled evenly to their own mean volume of the two leads."}, "checks_and_errors": {"resistance": "This method missed its lab check. On sharp joins of 27 pairs of elemental metals, the main method differed from the resistances measured in cold, mostly sputtered multilayers by a factor of 1.8 on average, with 16 too high, and several off by over threefold. A magnet counted by a quarter of the sum of its two spins' resistances. Without the 4 pairs that mix most in those samples the mean factor was 1.6. Where two pairs' measurements differ by over 75%, it ordered them rightly 83% of the time. Through a layer of h-BN it was many orders of magnitude under the one measurement, whose transferred sheet may not have been in clean contact. We found no usable measurement for a conducting liner, a residue or a compound's join. As a second code, SIESTA with TBtrans repeated 88 of our smaller junctions in PBEsol, on the same structures and by the same formula. Of those, 53 had a liner or residue, and 81 were drawn at random. It gave no result on 2 more. It hadn't finished 2 more. Our DFT code's whole resistance differed from SIESTA's by a median 1.9%, and by at most 17%.", "adhesion": "Works of adhesion missed our lab check, on 12 similar pairs, nearly all with Cu. Clean cells at 0 K differed from the measurements, most of which were made hot, by 99% of their size on average (10 too high).", "our_tests_of_these_stacks": "In 12 stacks, longer leads with refined k-points moved the resistance by under 4%, but by 9% through graphene. In eight, denser k-points moved the work by under 1%. Relaxing 4 Å more of each lead moved the work by up to 3%, and the resistance by up to 4% in six joins and by 5, 9 and 21% through three crystalline films. In 12 joins drawn at random, a search of twice the effort from another seed found a form over 0.01 J/m² lower once, by 0.02 J/m². Another orientation can change both values far more. ", "limits": "A real join is often rough, mixed or contaminated. A small repeat has no widely spaced misfit dislocations, and fixes the crystals' orientation and strain."}, "layers_in_r²SCAN": {"lower ZrN": {"crystal": "rock salt", "surface_cells": 4, "principal_strains_in_the_plane_percent": [1.5, -1.4], "strain_along_the_normal_percent": 0.0}, "upper Mo": {"crystal": "bcc", "surface_cells": 6, "principal_strains_in_the_plane_percent": [1.5, -1.5], "strain_along_the_normal_percent": -0.2, "least_angle_between_its_closest_rows_of_metal_atoms_and_those_of_the_crystal_below_deg": 11}, "atoms_added_to_the_lower_and_the_upper_lead's_perfect_face": [0, 0]}, "resistance": {"by_method": {"r²SCAN": {"specific_resistance_fOhm_m2": 1.86, "conductance_per_fOhm_m2": 0.3624, "perfect_crystal's_ballistic_conductance_per_fOhm_m2": {"lower ZrN": 1.06, "upper Mo": 1.17}, "percent_of_channels_reflected": {"lower ZrN": 65.7, "upper Mo": 68.9}, "percent_that_must_reflect_for_want_of_a_channel_at_the_same_wavevector_of_this_cell": {"lower ZrN": 14.0, "upper Mo": 22.0}, "change_in_the_resistance_on_every_other_k_point_percent": -2.0}, "PBEsol": {"specific_resistance_fOhm_m2": 1.71, "conductance_per_fOhm_m2": 0.3846, "perfect_crystal's_ballistic_conductance_per_fOhm_m2": {"lower ZrN": 1.05, "upper Mo": 1.21}, "percent_of_channels_reflected": {"lower ZrN": 63.5, "upper Mo": 68.2}, "percent_that_must_reflect_for_want_of_a_channel_at_the_same_wavevector_of_this_cell": {"lower ZrN": 13.0, "upper Mo": 24.0}, "change_in_the_resistance_on_every_other_k_point_percent": -1.9}, "LAK": {"specific_resistance_fOhm_m2": 1.96, "conductance_per_fOhm_m2": 0.3469, "perfect_crystal's_ballistic_conductance_per_fOhm_m2": {"lower ZrN": 1.06, "upper Mo": 1.11}, "percent_of_channels_reflected": {"lower ZrN": 67.2, "upper Mo": 68.8}, "percent_that_must_reflect_for_want_of_a_channel_at_the_same_wavevector_of_this_cell": {"lower ZrN": 18.0, "upper Mo": 22.0}, "change_in_the_resistance_on_every_other_k_point_percent": -1.5}}, "range_across_methods_as_percent_of_their_mean": 13.5, "what_it_adds_to_a_via_of_10_by_10_nm_in_r²SCAN_ohm": 18.6, "specific_resistance_if_the_join_scattered_every_electron_at_random_from_r²SCAN's_leads_fOhm_m2": 0.902}, "adhesion": {"lower ZrN | upper Mo": {"work_of_adhesion_J_m2": {"r²SCAN": 2.43, "PBEsol": 2.53, "RPBE": 1.83}, "work_functions_of_the_parted_faces_in_r²SCAN_eV": {"lower half": 2.14, "upper half": 4.51}}}, "other_low_forms": [{"r²SCAN_energy_over_the_given_form_J_m2": 0.03, "atoms_added_to_the_lower_and_the_upper_lead's_perfect_face": [0, -1], "r²SCAN_specific_resistance_fOhm_m2": 1.4}], "with_copper_for_comparison": {"ZrN(001) | Cu(111)": {"specific_resistance_fOhm_m2": {"r²SCAN": 1.94, "PBEsol": 1.82, "LAK": 1.97}, "work_of_adhesion_J_m2": {"r²SCAN": 1.6, "PBEsol": 1.58, "RPBE": 0.95}}, "Cu(111) | Mo(110)": {"specific_resistance_fOhm_m2": {"r²SCAN": 1.46, "PBEsol": 1.39, "LAK": 1.53}, "work_of_adhesion_J_m2": {"r²SCAN": 3.58, "PBEsol": 3.82, "RPBE": 2.85}}}, "bonds_and_charges_in_r²SCAN": {"lower ZrN | upper Mo": {"spacing_of_the_two_first_layers_A": 2.5, "their_ranges_of_heights_A": [0.41, 0.74], "pairs_of_the_two_materials": {"N-Mo": {"shortest_A": 2.23, "within_2.59_A": {"per_nm2": 7.1, "mean_A": 2.34}}, "Zr-Mo": {"shortest_A": 2.67, "within_3.48_A": {"per_nm2": 30.9, "mean_A": 3.05}}}, "atoms_at_the_interface": {"lower ZrN": {"N": {"atoms": 4, "mean_bader_charge_e": -1.85}, "Zr": {"atoms": 4, "mean_bader_charge_e": 1.88}}, "upper Mo": {"Mo": {"atoms": 6, "mean_bader_charge_e": -0.1}}}}, "the leads' deeper relaxed planes": {"lower ZrN": {"N": {"atoms": 8, "mean_bader_charge_e": -1.96}, "Zr": {"atoms": 8, "mean_bader_charge_e": 2.02}}, "upper Mo": {"Mo": {"atoms": 12, "mean_bader_charge_e": 0.01}}}, "net_bader_charge_e_per_nm2": {"lower ZrN": 1.2, "upper Mo": -1.2}}, "structure": {"about": "The relaxed slab. Its first 16 atoms and its next 12 are perfect crystal, which the lower and the upper lead continue.", "cell_A": [[4.5209, 0.0, 0.0], [0.0, 9.312, 0.0], [0.0, 0.0, 34.0]], "atoms_A": [["N", 2.26, 0.0, 8.793], ["N", 0.0, 2.328, 8.793], ["N", 2.26, 4.656, 8.793], ["N", 0.0, 6.984, 8.793], ["Zr", 0.0, 0.0, 8.793], ["Zr", 2.26, 2.328, 8.793], ["Zr", 0.0, 4.656, 8.793], ["Zr", 2.26, 6.984, 8.793], ["N", 0.0, 0.0, 6.5], ["N", 2.26, 2.328, 6.5], ["N", 0.0, 4.656, 6.5], ["N", 2.26, 6.984, 6.5], ["Zr", 2.26, 0.0, 6.5], ["Zr", 0.0, 2.328, 6.5], ["Zr", 2.26, 4.656, 6.5], ["Zr", 0.0, 6.984, 6.5], ["Mo", 0.0, 3.882, 24.889], ["Mo", 2.261, 5.434, 24.889], ["Mo", 0.0, 6.986, 24.889], ["Mo", 2.261, 8.538, 24.889], ["Mo", 0.0, 0.778, 24.889], ["Mo", 2.261, 2.33, 24.889], ["Mo", 0.0, 2.33, 27.114], ["Mo", 2.261, 3.882, 27.114], ["Mo", 0.0, 5.434, 27.114], ["Mo", 2.261, 6.986, 27.114], ["Mo", 0.0, 8.538, 27.114], ["Mo", 2.261, 0.778, 27.114], ["N", 0.0, 9.274, 15.661], ["N", 2.261, 2.328, 15.54], ["N", 0.0, 4.694, 15.66], ["N", 2.26, 6.984, 15.648], ["Zr", 2.261, 9.282, 15.732], ["Zr", 0.0, 2.328, 15.946], ["Zr", 2.26, 4.687, 15.733], ["Zr", 0.0, 6.984, 15.681], ["N", 2.26, 0.008, 13.396], ["N", 0.0, 2.328, 13.401], ["N", 2.26, 4.648, 13.396], ["N", 0.0, 6.984, 13.38], ["Zr", 0.0, 0.018, 13.406], ["Zr", 2.26, 2.328, 13.414], ["Zr", 0.0, 4.638, 13.406], ["Zr", 2.26, 6.984, 13.396], ["N", 0.0, 0.0, 11.12], ["N", 2.26, 2.328, 11.103], ["N", -0.001, 4.656, 11.12], ["N", 2.26, 6.984, 11.118], ["Zr", 2.261, 0.007, 11.068], ["Zr", 0.0, 2.328, 11.049], ["Zr", 2.26, 4.649, 11.068], ["Zr", 0.0, 6.984, 11.069], ["Mo", 0.006, 8.716, 17.988], ["Mo", 2.262, 0.879, 18.371], ["Mo", 0.0, 2.329, 18.616], ["Mo", 2.258, 3.78, 18.372], ["Mo", 4.515, 5.256, 17.991], ["Mo", 2.26, 6.985, 17.879], ["Mo", 0.0, 6.986, 20.237], ["Mo", 2.261, 8.52, 20.334], ["Mo", 0.0, 0.724, 20.528], ["Mo", 2.26, 2.33, 20.582], ["Mo", 0.0, 3.936, 20.528], ["Mo", 2.259, 5.451, 20.335], ["Mo", 0.0, 5.461, 22.633], ["Mo", 2.26, 6.986, 22.616], ["Mo", 0.0, 8.51, 22.633], ["Mo", 2.26, 0.757, 22.686], ["Mo", 0.0, 2.33, 22.712], ["Mo", 2.261, 3.902, 22.686]]}, "run_times": ["r²SCAN relaxation of a bulk crystal, in our DFT code (2 atoms): 6 s on 16 vCPUs (AMD EPYC).", "r²SCAN relaxation of a bulk crystal, in our DFT code (1 atoms): 5 s on 8 vCPUs (AMD EPYC).", "r²SCAN relaxation of the bulk crystals on their common plane lattice, in our DFT code (2 atoms): 32 s on 16 vCPUs (Intel Xeon).", "search for the stack's forms with the learned potentials PET-MAD-XS and PET-MAD, 2 runs (70 atoms): 330 to 403 s each on 16 vCPUs (AMD EPYC).", "r²SCAN relaxation of the stack, in our DFT code, 3 runs (68 to 70 atoms): 184 to 454 s each on 16 vCPUs (AMD EPYC, Intel Xeon).", "r²SCAN single point of a strained bulk crystal, in our DFT code (1 atoms): 21 s on 16 vCPUs (AMD EPYC).", "r²SCAN single point, in our DFT code, 4 runs (30 to 70 atoms): 317 to 2,411 s each on 16 vCPUs (AMD EPYC, Intel Xeon).", "r²SCAN relaxation of one of the parted halves, in our DFT code, 2 runs (30 to 40 atoms): 45 to 61 s each on 16 vCPUs (AMD EPYC).", "PBEsol relaxation of a bulk crystal, in our DFT code (2 atoms): 11 s on 16 vCPUs (Intel Xeon).", "PBEsol relaxation of a bulk crystal, in our DFT code (1 atoms): 5 s on 8 vCPUs (AMD EPYC).", "PBEsol single point, in our DFT code, 2 runs (30 to 40 atoms): 172 to 291 s each on 16 vCPUs (AMD EPYC, Intel Xeon).", "RPBE relaxation of a bulk crystal, in our DFT code (2 atoms): 16 s on 16 vCPUs (Intel Xeon).", "RPBE relaxation of a bulk crystal, in our DFT code (1 atoms): 5 s on 8 vCPUs (AMD EPYC).", "RPBE single point, in our DFT code, 3 runs (30 to 70 atoms): 446 to 920 s each on 16 vCPUs (Intel Xeon).", "PBEsol single point, in our DFT code, in which at least one calculation stopped for want of memory: 810 s on 16 vCPUs (Intel Xeon).", "PBEsol single point, in our DFT code (70 atoms): 231 s on 32 vCPUs (AMD EPYC).", "r²SCAN transmission in our DFT code, 2 runs (139 to 140 atoms): 530 to 784 s each on 32 vCPUs (AMD EPYC, Intel Xeon).", "PBEsol transmission in our DFT code (140 atoms): 1,026 s on 32 vCPUs (Intel Xeon).", "LAK transmission in our DFT code (140 atoms): 1,247 s on 32 vCPUs (Intel Xeon)."]}